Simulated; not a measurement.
{"formula": "Ca2GeB2O7", "space_group": "P-42_1m", "property": "Seebeck coefficient against doping and temperature", "of": {"carriers": "holes"}, "method": {"name": "Boltzmann equation at a constant relaxation time, on HSE06's bands with spin–orbit coupling, as our own script fitted them to its levels and r²SCAN's", "program": "The DFT code and BoltzTraP2 26.3.1", "known_error": "In our only tests with gaps over 1 eV in r²SCAN, on three oxides and TiCoSb, whose gaps reach 2.2 eV, it fell short of all 14 measured coefficients, typically by a third."}, "notes": ["BoltzTraP2 interpolated the bands from 72 k-points that symmetry leaves distinct, and misses further points near the edges by about 2 meV.", "Each mass is that of one parabolic band with as many holes and the same conductivity or Seebeck coefficient.", "The values without an axis are for grains of all orientations side by side.", "While one sign of carrier conducts, the coefficient depends on how the relaxation time changes with energy, and not on its length. The second set of values has scattering in proportion to the density of states, which in doped crystals missed measurements by more, nearly always falling short, and sometimes had the wrong sign.", "Doping only moves the Fermi level in the static crystal's bands, which is crude at 10²¹ per cm³. Phonon drag and polarons are left out, and whether the crystal can be so doped or so heated isn't calculated.", "The remaining notes are on the crystal's structure and ground state.", "The gap in r²SCAN is typically 20 to 30% too narrow, by our tests."], "caution": "Some of these results are doubtful; see the notes after them.", "structure": {"cell": {"a": 7.247, "c": 4.814}, "sites": [["Ca", "4e", 0.1595, 0.6595, 0.4907], ["Ge", "2a", 0, 0, 0], ["B", "4e", 0.3687, 0.8687, 0.0459], ["O", "2c", 0, 0.5, 0.838], ["O", "4e", 0.355, 0.855, 0.76], ["O", "8f", 0.0792, 0.1851, 0.7978]], "relaxed_in": "r²SCAN", "starting_structure": "a guess, made by putting other elements into another crystal's structure, and relaxing or resizing it with learned potentials"}, "values": {"net_doping_per_cm3": [1e+18, 1e+19, 1e+20, 1e+21], "seebeck_coefficient_microvolt_per_K": {"300 K": [804, 605, 407, 211], "600 K": [868, 670, 471, 274], "900 K": [910, 711, 513, 315]}, "seebeck_coefficient_with_scattering_by_density_of_states_microvolt_per_K": {"300 K": [750, 552, 354, 163], "600 K": [845, 647, 449, 255], "900 K": [911, 713, 514, 320]}, "seebeck_coefficient_by_axis_microvolt_per_K": {"a": {"300 K": [817, 619, 420, 220], "600 K": [857, 658, 460, 260], "900 K": [887, 688, 490, 291]}, "c": {"300 K": [785, 587, 389, 196], "600 K": [883, 685, 487, 293], "900 K": [936, 738, 540, 343]}}, "conductivity_over_relaxation_time_1e18_per_ohm_m_s": {"300 K": [0.0038, 0.038, 0.38, 3.6], "600 K": [0.0025, 0.025, 0.25, 2.4], "900 K": [0.0019, 0.019, 0.19, 1.9]}, "conductivity_over_relaxation_time_by_axis_1e18_per_ohm_m_s": {"a": {"300 K": [0.0033, 0.033, 0.33, 3.3], "600 K": [0.0022, 0.022, 0.22, 2.1], "900 K": [0.0016, 0.016, 0.16, 1.5]}, "c": {"300 K": [0.0049, 0.049, 0.48, 4.3], "600 K": [0.0031, 0.031, 0.31, 2.9], "900 K": [0.0027, 0.027, 0.27, 2.6]}}, "fermi_level_below_the_valence_band_top_eV": {"300 K": [-0.18, -0.12, -0.06, 0.0], "600 K": [-0.43, -0.31, -0.19, -0.06], "900 K": [-0.68, -0.5, -0.33, -0.14]}, "conductivity_mass_in_electron_masses": {"300 K": [7.3, 7.3, 7.4, 7.8], "600 K": [11, 11, 11, 12], "900 K": [15, 15, 15, 15]}, "seebeck_mass_in_electron_masses": {"300 K": [11, 11, 11, 11], "600 K": [9.1, 9.1, 9.1, 8.9], "900 K": [8.4, 8.4, 8.4, 8.3]}, "highest_power_factor_over_relaxation_time_1e10_W_per_m_K2_s": {"300 K": 16, "600 K": 18, "900 K": 19}, "doping_at_that_power_factor_per_cm3": {"300 K": 1e+21, "600 K": 1e+21, "900 K": 1e+21}, "seebeck_coefficient_at_that_power_factor_microvolt_per_K": {"300 K": 211, "600 K": 274, "900 K": 315}, "gap_of_these_bands_eV": 6.45}, "ground_state": {"method": "r²SCAN", "program": "dft", "energy_above_hull_meV_per_atom": 0, "magnetic_order": "none"}, "notes_on_the_results": {"notes": ["The holes are so heavy that they may hop rather than move in bands, which the calculation assumes.", "The bands are r²SCAN's, corrected by a fit to HSE06's own levels at 37 k-points. Near the edges the fit misses a point that is left out of it by about 3 meV, on average.", "The bands have a gap of 6.45 eV, against a gap of 5.28 eV in r²SCAN with spin–orbit coupling.", "Within 0.3 eV of their top, the valence bands have maxima at Z (one valley), at M (one valley, shared by 2 bands, 0.02 eV lower), at R (2 valleys, 0.04 eV lower), at Z (one valley, 0.08 eV lower) and further off at other points. Valleys with a barrier of under 15 meV between them count as one.", "The highest power factor is sought among the dopings of 10¹⁷ to 10²¹ per cm³ that give the coefficient the carriers' own sign, and leave the Fermi level within 0.5 eV of the gap. At 300, 600 and 900 K it is still rising at one of those limits."]}, "run_times": {"this_property": ["r²SCAN+SOC single point with band energies, 4 runs (24 atoms, 48 k-points): from 17 s (bands at 7 k-points) to 65 s (bands at 66 k-points) on 16 vCPUs (AMD EPYC), summing to 2.4 min.", "Gaussian-process model of a hybrid's correction to the bands, 3 runs: 1 to 2 s each on 4 vCPUs (AMD EPYC), summing to 4 s.", "HSE06+SOC single point with band energies, 3 runs (24 atoms, 16 k-points, light settings): from 2.3 min (bands at 12 k-points) to 3.2 min (bands at 9 k-points) on 16 vCPUs (AMD EPYC), summing to 8.6 min.", "BoltzTraP2, band interpolation and Boltzmann transport (24 atoms, 26 bands, 72 irreducible k-points): 7 s on 4 vCPUs (AMD EPYC).", "BoltzTraP2, band interpolation and search for valleys (24 atoms, 26 bands, 72 irreducible k-points): 3 s on 4 vCPUs (AMD EPYC).", "Together these used 2.9 vCPU-hours."]}}